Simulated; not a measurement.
{"formula": "ThMoB4", "space_group": "Cmmm", "property": "magnetic ordering temperature, exchange couplings and magnons", "method": {"name": "r²SCAN linear response, with a classical Monte Carlo", "program": "The DFT code and UppASD 6.0.2"}, "notes": ["The spins are turned slightly, with all the electrons free to relax, and the energy is mapped on E = −Σ J e·e over pairs of unit vectors, so a positive J favours parallel spins.", "The model leaves out anisotropy, which can hold a collinear order against a small gain.", "The Curie–Weiss temperature is much rougher than an ordering temperature, and can have the wrong sign where couplings compete.", "A coupling's neighbours are the number of such pairs that an atom of its first site has, on average.", "The values leave out spin–orbit coupling."], "caution": "Some of these results are doubtful; see the notes after them.", "structure": {"cell": {"a": 7.496, "b": 9.621, "c": 3.79}, "sites": [["Th", "4i", 0, 0.1981, 0], ["Mo", "4g", 0.3291, 0, 0], ["B", "4h", 0.1299, 0, 0.5], ["B", "4j", 0, 0.4103, 0.5], ["B", "8q", 0.2206, 0.3442, 0.5]], "relaxed_in": "r²SCAN", "starting_structure": "a measured one from the Crystallography Open Database"}, "values": {"curie_temperature_K": null, "mean_field_temperature_K": null, "curie_weiss_temperature_K": 87, "model_keeps_the_order": false, "magnon_bandwidth_meV": null, "mean_spins_with_what_they_induce_μB": {"Mo": 0.35}, "chief_couplings": [{"pair": "Mo–Mo", "distance_Å": 2.56, "neighbours": 1, "J_meV": 8.5}, {"pair": "Mo–Mo", "distance_Å": 3.79, "neighbours": 2, "J_meV": 3.2}, {"pair": "Mo–Mo", "distance_Å": 4.57, "neighbours": 2, "J_meV": 2.7}, {"pair": "Mo–Mo", "distance_Å": 6.1, "neighbours": 4, "J_meV": 0.6}, {"pair": "Mo–Mo", "distance_Å": 6.24, "neighbours": 4, "J_meV": -0.19}, {"pair": "Mo–Mo", "distance_Å": 7.93, "neighbours": 2, "J_meV": 0.7}]}, "ground_state": {"method": "r²SCAN", "program": "dft", "energy_above_hull_meV_per_atom": 0, "magnetic_order": "ferromagnetic", "kind_of_order_is_decided_in_this_method": false}, "notes_on_the_results": {"notes": ["No d or f shell in it has a moment of over 0.25 μB, so the model takes the atoms with the largest moments for its spins. Such moments needn't act as rigid spins, so its temperatures may be far off.", "In this calculation it is a metal.", "All of one atom's couplings add up to: Mo +22.5 meV. The model fades them out between 12 and 24 Å, and each sum is of the faded ones, though the chief couplings are given whole.", "Cooled in UppASD, the model ends in a spiral with a period of about 13 Å, 0.26 meV per spin below this order. That gain is 2.2% of the cooled state's energy. In that state the Mo–Mo pairs at 6.10 Å that are parallel in this order have a mean cosine of −0.18, and the Mo–Mo pairs at 7.93 Å that are parallel in this order have a mean cosine of −0.07.", "In a classical Monte Carlo (UppASD) the cooled state orders at 39 K, against 89 K in mean field. Since that state isn't the collinear order that was calculated, neither of its temperatures is given as a value. Couplings from small turns may not hold so far from the calculated order, so they suggest only that turning some spins would lower it. Moments this small change their size as they turn, which the model leaves out, so the temperatures may be wrong by a factor of two or more.", "The response is on a k-mesh of 686 points, with a smearing of 0.1 eV.", "A metal's distant couplings converge slowly. In our test on 142 metals of up to 16 atoms, by the force theorem, a k-mesh 1.5 times as fine, with the couplings faded out by 36 Å, changed the mean-field temperature by a median 1%. It changed those stiffnesses and magnon speeds that we would give as values by a median 3%, and one in ten by over 14%, and it reversed the order's stability against small turns in 9 of the metals.", "The remaining notes are on the crystal's structure and ground state.", "The magnetic order is undecided, since the lowest states are too close to rank with confidence. DFT often gives a metal weak moments that the real one lacks, so this one's may not be real."]}, "run_times": {"this_property": ["r²SCAN single point (12 atoms, 120 k-points, spin-polarised, light settings): 8 s on 4 vCPUs (AMD EPYC).", "r²SCAN single point with exchange couplings (12 atoms, 686 k-points, spin-polarised): 7.3 min on 8 vCPUs (Intel Xeon).", "UppASD, classical Heisenberg Monte Carlo temperature scan with the model's ground state (2 spins and 836 couplings per cell, supercells of some thousands of spins): 11 min on 2 vCPUs (AMD EPYC).", "Together these used 82 vCPU-minutes."]}}